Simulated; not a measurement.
{"formula": "Na3Pr2SmSe6", "space_group": "C2/m", "property": "relaxed structure and formation energy", "method": {"name": "r²SCAN+rVV10", "program": "our DFT code"}, "notes": ["A learned potential took the relaxation's first steps, and DFT finished it. No distortion of lower symmetry was looked for, except any that an order of spins or orbitals brings, so the crystal may be unstable against one.", "The hull is built from a list of measured and predicted phases of these elements, in the same method. Most of those were relaxed by a learned potential and then loosely by DFT, which in a few left the potential's cell as it was.", "A label such as Na1 counts that element's sites, in the structure's order.", "The formation energy is relative to bcc Na, double hcp Pr, rhombohedral Sm and trigonal Se.", "Our list of phases has no other structure of this formula, so none was compared.", "Pr and Sm are calculated as trivalent, with their 4f electrons held in the core, so those moments and levels are left out. Their PAW files are pslibrary's, regenerated with an added f projector that was set by agreement with VASP.", "Holding 4f in the core leaves false steps in formation energy from one lanthanide to the next. The energy above the hull mostly cancels these steps. A frozen 4f shell overstates the lanthanides' contraction. In our r²SCAN tests against measured cells, insulators' volumes were typically 2% too large with Pr or Nd and 1 to 2% too small with Dy to Tm, against 0.5% too large with Y, La or Lu. Sm's empty 4f level may really lie below the conduction band, and narrow the gap.", "The gap in r²SCAN+rVV10 is usually too narrow, unless a real 4f level lies inside it."], "values": {"formation_energy_eV_per_atom": -1.956, "energy_above_hull_meV_per_atom": 1, "band_gap_eV": 2.08, "gap_is_direct": false, "least_direct_gap_eV": 2.41, "density_g_per_cm3": 5.01, "volume_Å3_per_atom": 26.93, "magnetic_order_without_4f_moments": "none", "dimensions_of_bonding": 3, "is_polar": false, "nearest_neighbours_Å": {"Sm–Se": 2.93, "Pr–Se": 2.97, "Na–Se": 3.02}, "neighbours": {"Na1": "6 Se (4 at 3.02 and 2 at 3.07 Å) [NaSe₆ octahedron]", "Na2": "6 Se (2 at 3.02, 2 at 3.03 and 2 at 3.06 Å) [NaSe₆ octahedron]", "Pr": "6 Se (2 at 2.97 and 4 at 2.98 Å) [PrSe₆ octahedron]", "Sm": "6 Se at 2.93 Å [SmSe₆ octahedron]", "Se1": "1 Sm at 2.93 Å, 2 Pr at 2.97 Å and 3 Na (2 at 3.03 and 1 at 3.07 Å)", "Se2": "1 Sm at 2.93 Å, 2 Pr at 2.98 Å and 3 Na (2 at 3.02 and 1 at 3.06 Å)"}, "lowest_mixture_of_other_formulas": [{"formula": "NaPrSe2", "space_group": "R-3m", "share_of_atoms": 0.667, "formation_energy_eV_per_atom": -1.947, "structure_is_from": "the Materials Project"}, {"formula": "NaSmSe2", "space_group": "R-3m", "share_of_atoms": 0.333, "formation_energy_eV_per_atom": -1.978, "structure_is_from": "the Materials Project"}], "energy_above_that_mixture_meV_per_atom": 1}, "structure": {"cell": {"a": 7.364, "b": 12.753, "c": 7.307, "beta": 109.63}, "sites": [["Na", "2a", 0, 0, 0], ["Na", "4g", 0, 0.3327, 0], ["Pr", "4h", 0, 0.1666, 0.5], ["Sm", "2d", 0, 0.5, 0.5], ["Se", "4i", 0.252, 0, 0.7402], ["Se", "8j", 0.2443, 0.3359, 0.7408]], "relaxed_in": "r²SCAN+rVV10", "before_relaxation": {"source": "a calculated one from the Alexandria database", "space_group": "C2/m", "cell": {"a": 7.43, "b": 12.868, "c": 7.44, "beta": 109.45}, "sites": [["Na", "2a", 0, 0, 0], ["Na", "4g", 0, 0.3329, 0], ["Pr", "4h", 0, 0.1666, 0.5], ["Sm", "2d", 0, 0.5, 0.5], ["Se", "4i", 0.2501, 0, 0.7361], ["Se", "8j", 0.2432, 0.3356, 0.7366]]}}, "notes_on_the_results": {"notes": ["Through its 6 Se, each Na shares edges with 6 Na, 4 Pr and 2 Sm, and corners with 4 Pr and 2 Sm. Through its 6 Se, Pr shares edges with 6 Na, 3 Pr and 3 Sm, and corners with 6 Na. Through its 6 Se, Sm shares edges with 6 Na and 6 Pr, and corners with 6 Na.", "No moments survive from a start with parallel spins.", "The band gap is indirect, from a point near k = (0, 0.4, 0) to the zone-boundary point k = (0, 1, 0). At their nearest, the two edges' k-points lie 0.30 Å⁻¹ apart. The least direct gap lies at the zone-boundary point k = (0.5, 0.5, −0.5). Here k is in the reciprocal axes of the conventional cell."], "on_the_method": {"known_error": "On compounds with a large volume per atom in our tests, it missed measured formation enthalpies by 0.06 eV per atom and volumes by 1.7% on average. Its competing phases and elements may have used any of our builds. Put on one zero, their energies agreed within 0.13 meV per atom in nine of ten, but about one magnetic run in fifty ended in another state."}}, "run_times": {"relaxation_and_ground_state": ["The learned potential PET-OMat, first guess at the structure, which DFT may not use (12 atoms): 13 s on 4 vCPUs (AMD EPYC).", "Our DFT code, r²SCAN+rVV10 single point (12 atoms, 3×3×3 k-mesh, spin-polarised): 25 s on 4 vCPUs (Intel Xeon).", "Our DFT code, r²SCAN+rVV10 single point (12 atoms, 5×5×5 k-mesh): 12 s on 16 vCPUs (Intel Xeon).", "Our DFT code, r²SCAN+rVV10 relaxation (12 atoms, 3×3×3 k-mesh, 5 steps): 10 s on 16 vCPUs (Intel Xeon).", "Our DFT code, r²SCAN+rVV10 single point with band energies, 2 runs (12 atoms, 30 k-points): 9 s (bands at 85 k-points) and 15 s (bands at 62 k-points) on 16 vCPUs (Intel Xeon).", "Our DFT code, r²SCAN+rVV10 single point with band energies (12 atoms, 30 k-points, bands at 15 k-points): 20 s on 4 vCPUs (Intel Xeon).", "Together these used 16 vCPU-minutes."]}}